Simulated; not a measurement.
{"formula": "BaNiN3", "space_group": "C2/m", "property": "effective masses", "method": {"name": "r²SCAN without spin–orbit coupling or phonons, as the bare bands' conductivity masses, averaged over each edge's carriers at 300 K", "program": "The DFT code and BoltzTraP2 26.3.1"}, "notes": ["A carrier's mass is the harmonic mean over directions.", "The distance to the next band is the least at one k-point, among the states within 0.1 eV of the edge.", "Values are capped at 50 mₑ. A heavier mass is only rough, and the interpolation's noise can make it far too light.", "Coordinates of k are in the reciprocal axes of the conventional cell."], "caution": "Some of these results are doubtful; see the notes after them.", "structure": {"cell": {"a": 11.519, "b": 4.411, "c": 7.71, "beta": 101.69}, "sites": [["Ba", "4i", 0.1726, 0, 0.2976], ["Ni", "4i", 0.4647, 0, 0.3572], ["N", "4i", 0.3549, 0, 0.9935], ["N", "4i", 0.3755, 0, 0.5303], ["N", "4i", 0.4014, 0, 0.1404]], "relaxed_in": "r²SCAN", "starting_structure": "a calculated one from the Alexandria database"}, "values": {"electron_mass_mₑ": 5.8, "electron_masses_by_direction_mₑ": {"along b": 3.1, "at 3° from [101]": 8.2, "at 20° from [10−1]": 14}, "electron_density_of_states_mass_mₑ": 7.2, "effective_density_of_conduction_states_at_300_K_per_cm3": 4.8e+20, "conduction_bottom_at": "near k = (1.03, 0, −0.22)", "distance_to_the_next_conduction_band_eV": 0.36, "hole_mass_mₑ": 8.1, "hole_masses_by_direction_mₑ": {"at 2° from a": 3.2, "along b": 26, "at 2° from the normal to the ab plane": "over 50"}, "hole_density_of_states_mass_mₑ": 18, "effective_density_of_valence_states_at_300_K_per_cm3": 2e+21, "valence_top_at": "near k = (1, 0.22, −0.5)", "distance_to_the_next_valence_band_eV": 0.23}, "ground_state": {"method": "r²SCAN", "program": "dft", "energy_above_hull_meV_per_atom": 55, "magnetic_order": "none"}, "notes_on_the_results": {"notes": ["The valence band comes within 0.02 eV of its top at a point near k = (1.03, 0, −0.22) too.", "Holes, whose edge lies at a point near k = (1, 0.22, −0.5): 3.16 mₑ at 2° from a, 26.2 along b and 65 at 2° from the normal to the ab plane, with a harmonic mean of 8.11. Their band comes within 0.02 eV of that edge at a point near k = (1.03, 0, −0.22), where the gap counts as direct. Their density-of-states mass, with all bands and valleys, is 18.4 mₑ. At the edge's own wavevector, the next band lies 0.50 eV lower. Among the states within 0.1 eV of the edge, that vertical distance falls to about 0.23 eV.", "HSE06 puts the conduction bottom near k = (0.83, 0, 0.33), so the electrons' masses may differ from these.", "HSE06 puts the valence top near k = (0, 0.5, 0.5), so the holes' masses may differ from these.", "The gap of these bands, 0.61 eV, is well under HSE06's with spin–orbit coupling, 1.67, but HSE06 can overstate the gaps of such compounds, so either may be the nearer.", "The remaining notes are on the crystal's structure and ground state.", "At its size, the gap in r²SCAN is typically 20 to 40% too narrow, by our tests, and can be under half the real one."], "on_the_method": {"known_error": "We have no test on bands as narrow as its electrons' and holes', whose masses depend strongly on the functional, and whose real carriers often hop as small polarons."}}, "run_times": {"this_property": ["r²SCAN single point with band energies, 5 runs (10 atoms, 120 k-points): from 9 s (bands at 86 k-points) to 18 s (bands at 301 k-points) on 16 vCPUs (AMD EPYC), summing to 66 s.", "r²SCAN single point with band energies (10 atoms, 120 k-points, bands at 2 k-points): 14 s on 4 vCPUs (AMD EPYC).", "BoltzTraP2, band interpolation and Boltzmann transport (10 atoms, 4 bands, 478 irreducible k-points): 9 s on 4 vCPUs (AMD EPYC).", "Together these used 19 vCPU-minutes."]}}